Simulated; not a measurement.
{"formula": "CaLaPt", "space_group": "P4/mmm", "property": "relaxed structure and formation energy", "method": {"name": "r²SCAN", "program": "our DFT code", "known_error": "On alloys and other crystals with few anions or none in our tests, it missed measured formation enthalpies by 0.05 eV per atom and volumes by 1.5% on average. Its competing phases and elements may have used one too. Put on one zero, their energies agreed within 0.13 meV per atom in nine of ten, but about one magnetic run in fifty ended in another state."}, "notes": ["A learned potential took the relaxation's first steps, and DFT finished it. No distortion of lower symmetry was looked for, except any that an order of spins or orbitals brings, so the crystal may be unstable against one.", "The values with spin–orbit coupling rest on a further run, with no atom moved. All the others leave it out. In our tests on six compounds, our DFT code and VASP differed by 0.01 eV per atom on average in the coupling's effect on the formation energy.", "The hull is built from a list of measured and predicted phases of these elements, in the same method. Most of those were relaxed by a learned potential and then loosely by DFT, which in a few left the potential's cell as it was.", "In our tests the cohesive energies of 22 transition metals missed by 0.4 eV per atom on average, and a compound carries its elements' errors in proportion.", "The states at the Fermi level are averaged over about 0.1 eV.", "The formation energy is relative to fcc Ca, double hcp La and fcc Pt.", "Our list of phases has no other structure of this formula, so none was compared."], "values": {"formation_energy_eV_per_atom": -0.878, "energy_above_hull_meV_per_atom": 8, "cohesive_energy_eV_per_atom": 4.78, "band_gap_eV": 0.0, "states_at_fermi_level_per_eV_per_atom": 0.69, "unenhanced_sommerfeld_coefficient_mJ_per_K2_per_mol_of_atoms": 1.63, "density_g_per_cm3": 6.22, "volume_Å3_per_atom": 33.29, "magnetic_order": "none", "formation_energy_with_spin_orbit_eV_per_atom": -0.844, "band_gap_with_spin_orbit_eV": 0.0, "states_at_fermi_level_with_spin_orbit_per_eV_per_atom": 0.68, "dimensions_of_bonding": 3, "is_polar": false, "nearest_neighbours_Å": {"Ca–Pt": 2.92, "La–Pt": 2.92}, "neighbours": {"Ca": "2 Pt at 2.92 Å (180° apart)", "La": "4 Pt at 2.92 Å [square]", "Pt": "4 La at 2.92 Å and 2 Ca at 2.92 Å"}, "lowest_mixture_of_other_formulas": [{"formula": "Ca4LaPt2", "space_group": "C2/c", "share_of_atoms": 0.583, "formation_energy_eV_per_atom": -0.759, "structure_is_from": "our own calculations"}, {"formula": "La4Pt3", "space_group": "R-3c", "share_of_atoms": 0.324, "formation_energy_eV_per_atom": -1.126, "structure_is_from": "Alexandria"}, {"formula": "La7Pt3", "space_group": "P6_3mc", "share_of_atoms": 0.093, "formation_energy_eV_per_atom": -0.844, "structure_is_from": "the Materials Project"}], "energy_above_that_mixture_meV_per_atom": 8}, "structure": {"cell": {"a": 4.133, "c": 5.846}, "sites": [["Ca", "1a", 0, 0, 0], ["La", "1d", 0.5, 0.5, 0.5], ["Pt", "1b", 0, 0, 0.5]], "relaxed_in": "r²SCAN", "before_relaxation": {"source": "a calculated one from the Alexandria database", "space_group": "P4/mmm", "cell": {"a": 4.143, "c": 5.84}, "sites": [["Ca", "1a", 0, 0, 0], ["La", "1d", 0.5, 0.5, 0.5], ["Pt", "1b", 0, 0, 0.5]]}}, "notes_on_the_results": {"notes": ["The relaxed crystal is itself among the listed phases, one from Alexandria.", "No lower state came from starting with parallel or opposed spins."]}, "run_times": {"relaxation_and_ground_state": ["The learned potential PET-MAD, first guess at the structure, which DFT may not use (3 atoms): 19 s on 4 vCPUs (AMD EPYC).", "Our DFT code, r²SCAN single point, 11 runs: from 4 s (3 atoms, 288 k-points, light settings) to 25 s (6 atoms, 144 k-points, spin-polarised, light settings) on 4 vCPUs, summing to 2.0 min.", "Our DFT code, r²SCAN relaxation, 2 runs (3 atoms): 6 s (392 k-points, 4 steps) and 25 s (2,048 k-points, 5 steps) on 4 vCPUs (Intel Xeon).", "Our DFT code, r²SCAN single point with band energies (3 atoms, 490 k-points, bands at 207 k-points): 6 s on 4 vCPUs (AMD EPYC).", "Our DFT code, r²SCAN single point with density of states (3 atoms, 1,372 k-points): 11 s on 4 vCPUs (Intel Xeon 6975P-C).", "Our DFT code, r²SCAN+SOC single point with density of states (3 atoms, 1,372 k-points): 26 s on 4 vCPUs (Intel Xeon 6975P-C).", "Together these used 14 vCPU-minutes."]}}